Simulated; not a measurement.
{"formula": "Sr3Ga3SbSi2O14", "space_group": "P321", "property": "Seebeck coefficient against doping and temperature", "of": {"carriers": "holes"}, "method": {"name": "Boltzmann equation at a constant relaxation time, on r²SCAN's bands with spin–orbit coupling", "program": "The DFT code and BoltzTraP2 26.3.1"}, "notes": ["BoltzTraP2 interpolated the bands from 42 k-points that symmetry leaves distinct, and misses further points near the edges by about 4 meV.", "Each mass is that of one parabolic band with as many holes and the same conductivity or Seebeck coefficient.", "The values without an axis are for grains of all orientations side by side.", "While one sign of carrier conducts, the coefficient depends on how the relaxation time changes with energy, and not on its length. The second set of values has scattering in proportion to the density of states, which in doped crystals missed measurements by more, nearly always falling short, and sometimes had the wrong sign.", "Doping only moves the Fermi level in the static crystal's bands, which is crude at 10²¹ per cm³. Phonon drag and polarons are left out, and whether the crystal can be so doped or so heated isn't calculated.", "The remaining notes are on the crystal's structure and ground state.", "The gap in r²SCAN is typically 20 to 30% too narrow, by our tests."], "caution": "Some of these results are doubtful; see the notes after them.", "structure": {"cell": {"a": 8.286, "c": 5.091}, "sites": [["Sr", "3e", 0.4324, 0, 0], ["Ga", "3f", 0.7493, 0, 0.5], ["Sb", "1a", 0, 0, 0], ["Si", "2d", "1/3", "2/3", 0.4674], ["O", "2d", "1/3", "2/3", 0.7812], ["O", "6g", 0.094, 0.2223, 0.7711], ["O", "6g", 0.1681, 0.6952, 0.3348]], "relaxed_in": "r²SCAN", "starting_structure": "a calculated one from the Materials Cloud three-dimensional crystals database, as copied in the data set Massive Atomic Diversity"}, "values": {"net_doping_per_cm3": [1e+18, 1e+19, 1e+20, 1e+21], "seebeck_coefficient_microvolt_per_K": {"300 K": [779, 581, 383, 189], "600 K": [839, 641, 442, 244], "900 K": [871, 673, 474, 276]}, "seebeck_coefficient_with_scattering_by_density_of_states_microvolt_per_K": {"300 K": [710, 512, 318, 146], "600 K": [808, 610, 412, 218], "900 K": [850, 652, 453, 256]}, "seebeck_coefficient_by_axis_microvolt_per_K": {"a": {"300 K": [784, 586, 387, 192], "600 K": [838, 639, 441, 242], "900 K": [866, 668, 470, 270]}, "c": {"300 K": [769, 571, 374, 183], "600 K": [842, 643, 445, 249], "900 K": [881, 683, 485, 287]}}, "conductivity_over_relaxation_time_1e18_per_ohm_m_s": {"300 K": [0.003, 0.03, 0.3, 2.7], "600 K": [0.002, 0.02, 0.2, 1.9], "900 K": [0.0015, 0.015, 0.15, 1.4]}, "conductivity_over_relaxation_time_by_axis_1e18_per_ohm_m_s": {"a": {"300 K": [0.0031, 0.031, 0.31, 2.8], "600 K": [0.0021, 0.021, 0.2, 1.9], "900 K": [0.0015, 0.015, 0.15, 1.4]}, "c": {"300 K": [0.0029, 0.028, 0.28, 2.5], "600 K": [0.0018, 0.018, 0.18, 1.7], "900 K": [0.0014, 0.014, 0.14, 1.3]}}, "fermi_level_below_the_valence_band_top_eV": {"300 K": [-0.17, -0.11, -0.05, 0.01], "600 K": [-0.41, -0.29, -0.17, -0.04], "900 K": [-0.66, -0.48, -0.3, -0.12]}, "conductivity_mass_in_electron_masses": {"300 K": [9.3, 9.3, 9.5, 10], "600 K": [14, 14, 14, 15], "900 K": [19, 19, 19, 20]}, "seebeck_mass_in_electron_masses": {"300 K": [9.1, 9.1, 9.1, 8.7], "600 K": [7.3, 7.3, 7.2, 7.0], "900 K": [6.2, 6.2, 6.2, 6.0]}, "highest_power_factor_over_relaxation_time_1e10_W_per_m_K2_s": {"300 K": 9.7, "600 K": 11, "900 K": 11}, "doping_at_that_power_factor_per_cm3": {"300 K": 1e+21, "600 K": 1e+21, "900 K": 1e+21}, "seebeck_coefficient_at_that_power_factor_microvolt_per_K": {"300 K": 189, "600 K": 244, "900 K": 276}, "gap_of_these_bands_eV": 4.38}, "ground_state": {"method": "r²SCAN", "program": "dft", "energy_above_hull_meV_per_atom": 0, "magnetic_order": "none"}, "notes_on_the_results": {"notes": ["The holes are so heavy that they may hop rather than move in bands, which the calculation assumes.", "The bands have a gap of 4.38 eV, against a gap of 4.38 eV without spin–orbit coupling.", "Within 0.3 eV of their top, the valence bands have maxima at a point near k = (0, 0, 0.32) (2 valleys), at A (one valley, 0.07 eV lower), at A (one valley, shared by 2 bands, 0.11 eV lower), at Γ (one valley, 0.15 eV lower) and further off at other points. Here k is in the reciprocal axes of the conventional cell. Valleys with a barrier of under 15 meV between them count as one.", "The highest power factor is sought among the dopings of 10¹⁷ to 10²¹ per cm³ that give the coefficient the carriers' own sign, and leave the Fermi level within 0.5 eV of the gap. At 300, 600 and 900 K it is still rising at one of those limits."], "on_the_method": {"known_error": "In our only tests with gaps over 1 eV in r²SCAN, on three oxides and TiCoSb, whose gaps reach 2.2 eV, it fell short of all 14 measured coefficients, typically by a third."}}, "run_times": {"this_property": ["r²SCAN+SOC single point with band energies, 3 runs (23 atoms, 36 k-points): from 41 s (bands at 3 k-points) to 72 s (bands at 52 k-points) on 16 vCPUs (AMD EPYC), summing to 2.6 min.", "BoltzTraP2, band interpolation and Boltzmann transport (23 atoms, 34 bands, 42 irreducible k-points): 11 s on 4 vCPUs (AMD EPYC).", "BoltzTraP2, band interpolation and search for valleys (23 atoms, 34 bands, 42 irreducible k-points): 4 s on 4 vCPUs (AMD EPYC).", "Together these used 43 vCPU-minutes."]}}